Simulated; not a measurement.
{"formula": "CdNi4O8", "space_group": "R-3m", "property": "relaxed structure and formation energy", "method": {"name": "r²SCAN+U (U = 2.4 eV on Ni)", "program": "dft", "known_error": "On oxides and halides with a U in our tests, it missed measured formation enthalpies by 0.03 eV per atom and volumes by 1% on average. Its competing phases and elements may have used any of our builds. Put on one zero, their energies agreed within 0.13 meV per atom in nine of ten, but about one magnetic run in fifty ended in another state."}, "notes": ["A learned potential took the relaxation's first steps, and DFT finished it. No distortion of lower symmetry was looked for, except any that an order of spins or orbitals brings, so the crystal may be unstable against one.", "The hull is built from a list of measured and predicted phases of these elements, in the same method. Most of those were relaxed by a learned potential and then loosely by DFT, which in a few left the potential's cell as it was.", "The energies of the metals with a U, and of O₂, F₂ and Cl₂, each have a shift that is fitted to measured formation enthalpies.", "A label such as Ni1 counts that element's sites, in the structure's order.", "The formation energy is relative to hcp Cd, Ni's fitted energy and O₂'s fitted energy.", "Our list of phases has no other structure of this formula, so none was compared.", "Its gap is called direct or indirect in the zone of the magnetic cell, which is twice as large as the crystal's primitive cell and folds its bands.", "In our tests on oxides of divalent Mn or Ni, the gap in r²SCAN with a U was mostly too narrow, by up to 1.8 eV.", "r²SCAN+U can choose the wrong magnetic order, or give one to a crystal that really has none."], "caution": "Some of these results are doubtful; see the notes after them.", "structure": {"cell": {"a": 5.66, "c": 16.42}, "sites": [["Cd", "3a", 0, 0, 0], ["Ni", "3b", 0, 0, 0.5], ["Ni", "9d", 0.5, 0, 0.5], ["O", "6c", 0, 0, 0.2244], ["O", "18h", 0.1552, 0.8448, 0.1061]], "relaxed_in": "r²SCAN+U (U = 2.4 eV on Ni)", "before_relaxation": {"source": "a calculated one, made by putting other elements into a structure from the Materials Project or the Crystallography Open Database and relaxing it with the learned potential PET-OMat", "space_group": "R-3m", "cell": {"a": 5.698, "c": 16.504}, "sites": [["Cd", "3a", 0, 0, 0], ["Ni", "3b", 0, 0, 0.5], ["Ni", "9d", 0.5, 0, 0.5], ["O", "6c", 0, 0, 0.225], ["O", "18h", 0.1555, 0.8445, 0.106]]}}, "values": {"formation_energy_eV_per_atom": -0.921, "energy_above_hull_meV_per_atom": 53, "band_gap_eV": 0.26, "gap_is_direct": true, "least_direct_gap_eV": 0.26, "density_g_per_cm3": 5.2, "volume_Å3_per_atom": 11.68, "magnetic_order": "antiferromagnetic", "kind_of_order_is_decided_in_this_method": true, "net_moment_μB_per_formula_unit": 0.0, "dimensions_of_bonding": 3, "is_polar": false, "nearest_neighbours_Å": {"Ni–O": 1.87, "Cd–O": 2.31}, "neighbours": {"Cd": "6 O at 2.31 Å", "Ni1": "6 O at 2.01 Å [NiO₆ octahedron, angles 82 to 98°]", "Ni2": "6 O (4 at 1.87 and 2 at 1.89 Å) [NiO₆ octahedron, angles 82 to 98°]", "O1": "3 Ni at 1.89 Å", "O2": "3 Ni (2 at 1.87 and 1 at 2.01 Å) and 1 Cd at 2.31 Å"}, "shortest_distances_of_other_pairs_Å": {"Ni–Ni": 2.83, "Cd–Ni": 3.19}, "lowest_mixture_of_other_formulas": [{"formula": "Ni7O8", "space_group": "Fm-3m", "share_of_atoms": 0.659, "formation_energy_eV_per_atom": -1.166, "structure_is_from": "our own calculations"}, {"formula": "O2", "share_of_atoms": 0.187}, {"formula": "CdO", "space_group": "Fm-3m", "share_of_atoms": 0.154, "formation_energy_eV_per_atom": -1.331, "structure_is_from": "the Materials Project"}], "energy_above_that_mixture_meV_per_atom": 53}, "notes_on_the_results": {"notes": ["Through its 6 O, Cd shares edges with 6 Ni, and corners with 6 Ni. Through its 6 O, Ni1 shares edges with 6 Ni, and corners with 6 Cd. Through its 6 O, Ni2 shares edges with 2 Cd and 6 Ni.", "Occupations of the d shells' natural orbitals, out of 1 for each spin, with U = 2.4 eV on Ni: Ni1, majority 0.99 × 5 and minority 0.99 × 2, 0.98, 0.17 × 2; Ni2, 1.00, 0.99 × 2, 0.54 × 2 in both spins.", "The electrons with a U may settle in several states, and this is the lowest that a search found in this cell."]}, "run_times": {"relaxation_and_ground_state": ["r²SCAN+U single point, 14 runs: from 15 s (13 atoms, 5×5×5 k-mesh, light settings) to 90 s (13 atoms, 4×4×4 k-mesh, spin-polarised) on 4 vCPUs (Intel Xeon), summing to 7.7 min.", "r²SCAN+U single point, 4 runs (spin-polarised): from 13 s (13 atoms, 400 k-points) to 49 s (26 atoms, 160 k-points) on 16 vCPUs (Intel Xeon), summing to 2.1 min.", "r²SCAN+U search for the lowest filling of the orbitals, 3 runs (spin-polarised, light settings): from 24 s to 55 s (both of those: 13 atoms, 16 k-points) on 4 vCPUs (Intel Xeon), summing to 2.1 min.", "r²SCAN+U relaxation (13 atoms, 5×5×5 k-mesh, spin-polarised, 6 steps): 17 s on 16 vCPUs (Intel Xeon).", "r²SCAN+U single point (13 atoms, 4×4×4 k-mesh, spin-polarised): 4.9 min on 4 vCPUs (Intel Xeon).", "r²SCAN+U single point with band energies, 2 runs (26 atoms, 160 k-points, spin-polarised): 41 s (bands at 20 k-points) and 91 s (bands at 160 k-points) on 16 vCPUs (Intel Xeon).", "Together these used 2.2 vCPU-hours."]}}